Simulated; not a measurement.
{"formula": "PbCO3", "space_group": "Pnma", "property": "the formation energy and the cohesive energy", "method": {"name": "the RPA on formation and cohesion, starting from the crystal as relaxed in r²SCAN", "program": "VASP 6.6.1", "as_run": ["VASP calculated the energy by the RPA, with exact exchange, on r²SCAN's orbitals, for the structure that r²SCAN relaxed, and moved no atom."], "by_quantity": ["formation energy, cohesive energy: RPA"], "in_general": "Exact exchange plus correlation in the random-phase approximation (RPA), on r²SCAN's orbitals, for the relaxed crystal, its elements and most free atoms, without vibrations. It takes metals and magnets. In our tests it missed 41 measured formation enthalpies by 0.05 eV per atom on average, and r²SCAN by 0.07. Twelve light insulators' cohesive energies were 0.1 to 0.4 eV per atom below the measurements in Goldzak et al. (2022). VASP gives the exchange and correlation energies. In a second check, our DFT code repeats them for the crystal and most elements, but no free atom. Our own scripts combine and extrapolate runs with several cutoffs, k-meshes, boxes and frozen cores.", "caveats": ["In our tests the RPA bound most nonmagnetic oxides and fluorides too weakly, usually by under 0.1 eV per atom, and at worst by about 0.2.", "The error is judged from the changes with the k-mesh and from tests against a second program. The cohesive energy's error also has an allowance for the free atoms, which is largest, and partly a guess, for an open d shell. Both errors leave out the RPA's own error.", "The RPA's orbitals, r²SCAN's and not PBEsol's, were chosen here partly because they matched measured energies and volumes slightly better, in tests that may have included this crystal."]}, "notes": ["VASP calculated the energy by the RPA, with exact exchange, on r²SCAN's orbitals, for the structure that r²SCAN relaxed, and moved no atom.", "The exact exchange has a correction for the frozen outer core of Pb, from separate runs with and without those shells in the valence.", "The error is judged from the changes with the k-mesh and from tests against a second program. The cohesive energy's error also has an allowance for the free atoms, which is largest, and partly a guess, for an open d shell. Both errors leave out the RPA's own error. Between two forms of one formula the elements cancel, which usually leaves an error of 0.01 to 0.025 eV per atom. The calculations went as far as 18 k-points for PbCO₃, with reduced cutoffs on the finest mesh."], "values": {"formation_energy_by_the_RPA_in_eV_per_atom": -1.48, "cohesive_energy_by_the_RPA_in_eV_per_atom": 4.97}, "structure": {"cell": {"a": 6.095, "b": 5.189, "c": 8.529}, "sites": [["Pb", "4c", 0.2459, 0.25, 0.0831], ["C", "4c", 0.0886, 0.25, 0.7397], ["O", "4c", 0.097, 0.25, 0.5887], ["O", "8d", 0.0906, 0.0351, 0.8154]], "relaxed_in": "r²SCAN", "starting_structure": "a measured one from the Crystallography Open Database"}, "notes_on_the_results": {"notes": ["Formation energy by the RPA: −1.48 ± 0.03 eV per atom, from fcc Pb (space group Fm-3m), graphite (space group P6_3/mmc) and O₂ molecules, whose energies were found beforehand. Solid Pb and C are as r²SCAN+rVV10 relaxed them.", "r²SCAN itself gives a formation energy of −1.494 eV per atom. In our tests the RPA bound most nonmagnetic oxides and fluorides too weakly, usually by under 0.1 eV per atom, and at worst by about 0.2.", "Cohesive energy by the RPA: 4.97 ± 0.05 eV per atom, from free atoms, without zero-point motion. For comparison, it gives 3.00 for fcc Pb, 7.10 for graphite and 2.46 for O₂ molecules, in eV per atom.", "r²SCAN itself gives a cohesive energy of 5.28 eV per atom. On the same structure as the RPA, exact exchange alone gives 2.8 eV per atom. All of these leave out spin–orbit coupling, which lowers a free atom of Pb, whose shell is open. That alone would make a measured cohesive energy lower, by up to about 0.29 eV per atom."], "on_the_method": {"uncertainty_of_the_calculation": {"formation energy": "0.03 eV per atom", "cohesive energy": "0.05 eV per atom"}}}, "run_times": {"this_calculation": ["Choice of k-meshes: 1 s on 4 vCPUs (AMD EPYC).", "VASP, r²SCAN ground state, 4 runs (20 atoms): from 42 s (4 k-points) to 5.4 min (6×6×6 k-mesh) on 16 vCPUs, summing to 8.2 min.", "VASP, RPA@r²SCAN total energy with its ground state (20 atoms, 4 k-points, 540 eV cutoff, all bands, 360 eV response cutoff): 2.1 h on 32 vCPUs (AMD EPYC).", "VASP, EXX@r²SCAN energy with its ground state, 2 runs (20 atoms, 4 k-points): 73 to 78 s each on 16 vCPUs (AMD EPYC).", "VASP, RPA@r²SCAN total energy at reduced cutoffs with its ground state (20 atoms, 4 k-points, 400 eV cutoff, bands to 220 eV, 150 eV response cutoff): 12 min on 16 vCPUs (Intel Xeon).", "VASP, RPA@r²SCAN total energy at reduced cutoffs with its ground state, 2 runs (20 atoms, 400 eV cutoff, bands to 220 eV, 150 eV response cutoff): 15 min (2×2×2 k-mesh) and 74 min (18 k-points) on 32 vCPUs (AMD EPYC).", "Together these used 120 vCPU-hours."]}}